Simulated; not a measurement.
{"formula": "C12H16F4O4", "space_group": "P-1", "property": "orbital make-up of the electronic states", "method": {"name": "r²SCAN+rVV10, with Löwdin's projections of the states", "program": "our DFT code", "known_error": "In our tests on 61 crystals, our DFT code and VASP agreed within 0.05 eV on a centre and 1 point on a share nine times in ten, but another choice of orbitals often changes a share by 10 to 60% of itself, and typically moves a centre by 0.1 eV, or by 0.3 for an early metal's d and 0.7 for a metal's p."}, "notes": ["Our DFT code projects the states on free atoms' orbitals, made orthogonal by Löwdin's method, and our own script averages over energy, so counts and shares are approximate.", "A shell's centre is the mean energy of the middle 80% of its filled states, over all its element's atoms, and its marks are the means around their 10% and 90% points. Its count includes its share of the bonds, so a formally empty shell has one too.", "What a shell has below the lowest energy that is counted, as in the 2s bands of N, O and F, is left out, so its count can be short.", "Energies are from the valence-band top, and states are counted down to −12 eV. A shell may have gaps between its marks, so its centre is a mean and needn't be a level. Weight in a distant band can pull a mark far out, and the centre too.", "The shares of the highest filled and the lowest empty state are means over any states that are degenerate with them. Those within 0.3 eV can differ, since a flatter band nearby can outweigh that state.", "The rest of the states lies in shells that aren't named, such as most elements' outer s, or in no orbital, as between the atoms.", "The remaining notes are on the crystal's structure and ground state.", "In a crystal of molecules, the gap in r²SCAN+rVV10 was typically 35 to 45% narrower than by G₀W₀ in our tests."], "values": {"filled_shells": {"C 2p": {"electrons_per_atom": 2.6, "centre_eV": -4.42, "lower_mark_eV": -8.4, "upper_mark_eV": -1.4}, "H 1s": {"electrons_per_atom": 0.7, "centre_eV": -4.33, "lower_mark_eV": -9.3, "upper_mark_eV": -1.4}, "O 2p": {"electrons_per_atom": 4.4, "centre_eV": -3.11, "lower_mark_eV": -6.8, "upper_mark_eV": -0.2}, "F 2p": {"electrons_per_atom": 5.3, "centre_eV": -4.74, "lower_mark_eV": -8.2, "upper_mark_eV": -2.5}}, "shares_within_0.3_eV_of_the_valence_band_top_percent": {"O 2p": 77, "C 2p": 15, "H 1s": 3, "F 2p": 1, "the rest": 3}, "shares_within_0.3_eV_of_the_conduction_band_bottom_percent": {"C 2p": 55, "O 2p": 33, "H 1s": 2, "F 2p": 2, "the rest": 8}, "shares_of_the_highest_filled_state_percent": {"O 2p": 73, "C 2p": 18, "H 1s": 4, "F 2p": 2, "the rest": 3}, "shares_of_the_lowest_empty_state_percent": {"C 2p": 54, "O 2p": 30, "H 1s": 4, "F 2p": 2, "the rest": 9}}, "structure": {"cell": {"a": 5.757, "b": 6.029, "c": 9.369, "alpha": 96.46, "beta": 101.67, "gamma": 108.11}, "sites": [["C", "2i", 0.002, 0.4233, 0.1458], ["C", "2i", 0.0977, 0.7697, 0.7673], ["C", "2i", 0.1171, 0.3215, 0.0313], ["C", "2i", 0.2099, 0.4973, 0.9331], ["C", "2i", 0.2, 0.6305, 0.2616], ["C", "2i", 0.3987, 0.2424, 0.5709], ["H", "2i", 0.0295, 0.838, 0.0379], ["H", "2i", 0.0404, 0.1507, 0.2789], ["H", "2i", 0.271, 0.2679, 0.0871], ["H", "2i", 0.2861, 0.4172, 0.8519], ["H", "2i", 0.2327, 0.295, 0.5603], ["H", "2i", 0.3617, 0.6555, 1.0006], ["H", "2i", 0.3625, 0.0678, 0.6002], ["H", "2i", 0.4615, 0.2419, 0.4689], ["O", "2i", 0.1699, 0.8135, 0.3057], ["O", "2i", 0.4082, 0.5801, 0.3115], ["F", "2i", 0.1778, 0.6785, 0.6527], ["F", "2i", 0.305, 0.9489, 0.8558]], "relaxed_in": "r²SCAN+rVV10", "starting_structure": "a measured one from the Crystallography Open Database"}, "ground_state": {"method": "r²SCAN+rVV10", "program": "our DFT code", "energy_above_hull_meV_per_atom": 214, "magnetic_order": "none"}, "notes_on_the_results": {"notes": ["The remaining notes are on the crystal's structure and ground state.", "Its volume ends 10% smaller than in the measured structure from which it began. The calculation leaves out thermal and zero-point expansion."]}, "run_times": {"this_property": ["Our DFT code, r²SCAN+rVV10 single point with density of states (36 atoms, 75 k-points, 660-point k-mesh for the density of states): 56 s on 16 vCPUs (AMD EPYC)."]}}